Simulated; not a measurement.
{"formula": "K2YNb5O15", "space_group": "P4/mbm", "property": "band gap", "method": {"name": "HSE06, without phonons or spin–orbit coupling, but for the values that name the coupling", "program": "dft", "known_error": "In our tests on 25 oxides of early transition metals to which it gave 2 to 4 eV, HSE06 missed the measured gap, mostly an edge of absorption, by 0.4 eV on average, and was usually too wide."}, "notes": ["HSE06's band edges were sought on its k-mesh, at points where the ground state's bands lie at or near their edges, and where its own levels pointed to a narrower gap. So a place that symmetry doesn't fix is usually taken from those bands, and is only rough.", "Coordinates of k are in the reciprocal axes of the conventional cell."], "values": {"band_gap_eV": 3.3, "gap_type": "indirect", "valence_top_at": "near k = (0.33, 0.33, 0.5)", "conduction_bottom_at": "near k = (0.22, 0.22, 0)", "least_direct_gap_eV": 3.65, "least_direct_gap_at": "near k = (0.33, 0.33, 0)", "band_gap_with_spin_orbit_eV": 3.29}, "structure": {"cell": {"a": 12.556, "c": 3.901}, "sites": [["K", "4g", 0.1703, 0.6703, 0], ["Y", "2a", 0, 0, 0], ["Nb", "2c", 0, 0.5, 0.5], ["Nb", "8j", 0.0764, 0.2124, 0.5], ["O", "2d", 0, 0.5, 0], ["O", "4h", 0.283, 0.783, 0.5], ["O", "8i", 0.0774, 0.1871, 0], ["O", "8j", 0.0017, 0.658, 0.5], ["O", "8j", 0.0592, 0.8688, 0.5]], "relaxed_in": "r²SCAN", "starting_structure": "a calculated one from the Materials Cloud three-dimensional crystals database, as copied in the data set Massive Atomic Diversity"}, "ground_state": {"method": "r²SCAN", "program": "dft", "energy_above_hull_meV_per_atom": 33, "band_gap_eV": 2.39, "magnetic_order": "none"}, "notes_on_the_results": {"notes": ["The gap with spin–orbit coupling is HSE06's, less the 0.01 eV that the coupling takes from the gap in r²SCAN on this structure.", "The remaining notes are on the crystal's structure and ground state.", "Another structure of this formula, one from the Materials Project in space group Cmmm, lies 17 meV per atom below the crystal."]}, "run_times": {"this_property": ["HSE06 single point with band energies (46 atoms, 20 k-points, bands at 6 k-points): 61 s on 32 vCPUs (Intel Xeon).", "r²SCAN+SOC single point with band energies (46 atoms, 16 k-points, with a search for the band edges over many further k-points): 85 s on 16 vCPUs (Intel Xeon).", "Together these used 55 vCPU-minutes.", "Of these, the runs added for a study of the band edges with spin–orbit coupling (methods run: r²SCAN+SOC) used 23 vCPU-minutes.", "A calculation may also rest on runs that weren't added for it."]}}